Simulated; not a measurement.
{"formula": "TbCrO4", "space_group": "I4_1/a", "property": "magnetic ordering temperature, exchange couplings and magnons", "method": {"name": "r²SCAN+U (U = 1 eV on Cr) fit to collinear orders' energies, with a classical Monte Carlo", "program": "Our DFT code and UppASD 6.0.2", "known_error": "On oxides and fluorides with a U it was mostly too low, and came within a quarter of the measured ordering temperature for 7 of 9 in our first test but only 1 of 11 in a second, where it gave 0.1 to 2 times the measured one, and it was far too high for a ferromagnetic iodide."}, "notes": ["These values belong to the calculated collinear order, which may well not be the real one, and another order would have others.", "The couplings are from the energies of collinear orders, with the relaxed crystal held. 12 runs were made, in cells of up to 24 atoms. The k-meshes have 60 to 128 points.", "The magnons are from linear spin-wave theory without anisotropy.", "The Curie–Weiss temperature is much rougher than an ordering temperature, and can have the wrong sign where couplings compete.", "A coupling's neighbours are the number of such pairs that an atom of its first site has, on average.", "With the same couplings, quantum spins S would have mean-field and Curie–Weiss temperatures (S + 1)/S times as large as these classical ones.", "With a U the couplings and magnons may still be too strong. Classical spins order too low, which can hide that in the temperature.", "The remaining notes are on the crystal's structure and ground state.", "A real form can lie above another if it is made at high pressure or temperature. DFT can also misrank two forms, as r²SCAN puts rutile above anatase, and hcp Co above bcc.", "Tb is calculated as trivalent, with its 4f electrons held in the core, so their moment and levels are left out. Its PAW file is pslibrary's, regenerated with an added f projector that was set by agreement with VASP.", "Tb's filled 4f level can really lie above the anions' bands, and narrow the gap greatly.", "r²SCAN+U can choose the wrong magnetic order, or give one to a crystal that really has none."], "caution": "The crystal's structure or ground state is in some doubt; see the notes after the results.", "structure": {"origin_choice": 2, "cell": {"a": 5.014, "c": 11.286}, "sites": [["Tb", "4a", 0, 0.25, 0.125], ["Cr", "4b", 0, 0.25, 0.625], ["O", "16f", 0.1412, 0.0065, 0.2977]], "relaxed_in": "r²SCAN+U (U = 1 eV on Cr)", "starting_structure": "a calculated one from the Materials Project"}, "values": {"neel_temperature_without_4f_moments_K": 5.9, "mean_field_temperature_without_4f_moments_K": 8.3, "curie_weiss_temperature_without_4f_moments_K": 6.3, "model_keeps_the_order": true, "magnon_bandwidth_meV": 9.5, "fastest_magnon_speed_km_per_s": 0.67, "slowest_magnon_speed_km_per_s": 0.54, "mean_spins_with_what_they_induce_μB": {"Cr": 1.0}, "chief_couplings": [{"pair": "Cr–Cr", "distance_Å": 3.77, "neighbours": 4, "spins": "opposed", "J_meV": -0.1}, {"pair": "Cr–Cr", "distance_Å": 5.01, "neighbours": 4, "spins": "parallel", "J_meV": 0.49}, {"pair": "Cr–Cr", "distance_Å": 6.28, "neighbours": 4, "spins": "opposed", "J_meV": 0.03}, {"pair": "Cr–Cr", "distance_Å": 6.66, "neighbours": 8, "spins": "parallel", "J_meV": 0.07}, {"pair": "Cr–Cr", "distance_Å": 7.09, "neighbours": 4, "spins": "parallel", "J_meV": -0.15}]}, "measured": ["The measured magnetic order is antiferromagnetic, of both Tb and Cr, k = (0, 0, 0), at 2 K, by neutron diffraction (Pascual et al., Physical Review B, 2010). The calculation holds the 4f electrons of Tb in the core, and so leaves out their moments.", "The measured Néel temperature is 29 K, by heat capacity and neutron diffraction (Pascual et al., Physical Review B, 2010). The calculation holds the 4f electrons of Tb in the core, and so leaves out their moments.", "A real order can be non-collinear, or repeat over a longer distance than any of the few arrangements that are calculated."], "ground_state": {"method": "r²SCAN+U", "program": "our DFT code", "energy_above_hull_meV_per_atom": 10, "magnetic_order_without_4f_moments": "antiferromagnetic", "kind_of_order_is_decided_in_this_method": false}, "notes_on_the_results": {"notes": ["They are fitted to E = −Σ J e·e over pairs of unit vectors, so a positive J favours parallel spins. There are 5 couplings, out to 7.1 Å, which take in those of longer bonds. The fit has no separate term for one bond within that reach, at 6.28 Å, so its coupling is either missing or taken in by others. The fit misses the energies by 0.02 meV per spin, where those energies span 2.4 meV per spin. The 4f spins of Tb are left out, since those electrons are held in the core. So these results are for the other spins alone. In the real crystal the 4f spins couple to those, which can change the order, its temperature and its magnons, most where the other spins' own couplings are weak.", "All of one atom's couplings add up to: Cr +2.16 meV. In such a sum each counts as positive where it favours this order. In the model, parallel spins lie 0.26 meV per spin above this order, with the structure held.", "In the model this order is stable against every small turn, so no spiral, canting or other order lies lower.", "The remaining notes are on the crystal's structure and ground state.", "The crystal lies 10 meV per atom above another structure of this formula, a measured one (COD 1008092) in space group I4_1/amd.", "The magnetic order is undecided, since the lowest states are too close to rank with confidence.", "The gap depends on the order: in r²SCAN+U and on the same k-points, another state, with a net moment of 1.0 μB per formula unit, has a gap that is 0.23 eV narrower.", "In our tests on oxides of tetravalent or pentavalent Cr, so narrow a gap in r²SCAN with a U was typically a quarter of HSE06's. So it may be several times too narrow, though the only one that we could set against measurement was too wide."]}, "run_times": {"this_property": ["Our DFT code, r²SCAN+U single point, 4 runs (spin-polarised): from 14 s (12 atoms, 128 k-points) to 42 s (24 atoms, 64 k-points) on 4 vCPUs (AMD EPYC), summing to 1.8 min.", "Our DFT code, r²SCAN+U single point, 8 runs (24 atoms, spin-polarised): from 13 s (60 k-points) to 33 s (80 k-points) on 16 vCPUs (AMD EPYC), summing to 2.7 min.", "UppASD, classical Heisenberg Monte Carlo temperature scan with the model's ground state and spin waves (2 spins and 24 couplings per cell, supercells of some thousands of spins): 29 s on 16 vCPUs (AMD EPYC).", "Together these used 57 vCPU-minutes."]}}